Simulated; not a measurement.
{"material": "amorphous B₀.₆Al₀.₄O₁.₅ on GaN", "family": "amorphous insulators on GaN and silicon carbide", "design": {"channel": "GaN", "host": "B", "guest": "Al", "share": 0.4, "nitrogen": 0}, "what": "one periodic stack of amorphous B₀.₆Al₀.₄O₁.₅ and GaN(0001), with two interfaces", "formula": "Al22Ga120B32H18N120O90", "method": "Quenched from the melt with the learned potential PET-MAD, and partly relaxed in r²SCAN with the channel's inner planes held. The barriers use this stack's line-up, HSE06 edges for the channel, and dielectric-dependent PBE0 edges for the vibrating glass. The channel is two mirrored halves, whose backs are capped with hydrogen and face each other across a gap.", "check_against_measurements": {"summary": "Barriers for holes were compared with 18 photoemission values from three groups, mostly of simple oxides on GaN. A change of insulator within one group's values was 0.63 eV off, against 1.03 eV for predicting no change, but among the metal oxides alone it was hardly better than predicting no change. Barriers for electrons failed the same check (1.6 eV off, no better than no change), and oxynitrides, the interface's own dipole and the other properties are unchecked.", "properties": {"barrier for holes": {"bar": "missed, with an error in a change of 0.63 eV, where 0.5 was allowed and predicting no change gives 1.03", "least_change_taken_as_resolved": "0.65 eV"}}, "failed": {"barrier for electrons": "an error in a change of 1.63 eV, against a bar of 0.50 and 1.60 for predicting no change"}}, "known_limit": "Against 12 measured cases on GaN and SiC, ten of this method's conduction edges were within about 0.8 eV, as often high as low. MgO's was about 3 eV too low, and that of an oxide of Al and Ti 1.5 eV too high. So a change in the barrier for electrons between insulators was no better than predicting none.", "caveats": ["By our own rule, a cell is partly crystallised if its cations' strongest Bragg peak is over half a perfect crystal's. Glassy ones have 0.15 to 0.4 of it, and some lie between.", "The hybrid's gaps of these glasses can miss those of real films by about 2 eV either way. Silica's is 9.9 eV against a measured 8.9 (Afanas'ev and Stesmans, 2000), and MgO's barriers on GaN are 2.3 eV for holes and 0.1 for electrons, against a measured 1.2 and 2.8 (Supardan and colleagues, 2019)."], "quench_ps": 14.1, "partly_crystallised": false, "strongest_bragg_peak_of_the_cations": 0.141, "barriers_ev": {"electrons": 5.152, "holes": 0.514}, "r2scan_gap_at_one_k_point_ev": 0.942, "largest_force_left_ev_angstrom": 0.765, "structure_from_learned_potential": {"lattice_angstrom": [[9.567, 5.524, 0.0], [-9.567, 5.524, 0.0], [0.0, 0.0, 48.684]], "sites_fractional": [["Ga", 0.0047, 0.5079, 0.5755], ["Ga", 0.176, 0.8315, 0.5771], ["Ga", 0.0053, 0.0031, 0.5772], ["Ga", 0.1616, 0.3302, 0.5746], ["Ga", 0.3341, 0.6653, 0.5727], ["Ga", 0.3303, 0.1723, 0.5737], ["Ga", 0.5012, 0.4986, 0.574], ["Ga", 0.6686, 0.8412, 0.5765], ["Ga", 0.5022, 0.006, 0.577], ["Ga", 0.6608, 0.3381, 0.5772], ["Ga", 0.8419, 0.6679, 0.5773], ["Ga", 0.8324, 0.1771, 0.5742], ["N", 0.1686, 0.6682, 0.5611], ["N", 0.334, 0.0029, 0.564], ["N", 0.1602, 0.1669, 0.5611], ["N", 0.3329, 0.4966, 0.5619], ["N", 0.5004, 0.8366, 0.5631], ["N", 0.4973, 0.3334, 0.5609], ["N", 0.6726, 0.6721, 0.5655], ["N", 0.8379, 0.0066, 0.5643], ["N", 0.6636, 0.1723, 0.5627], ["N", 0.8337, 0.4989, 0.5634], ["N", 0.0081, 0.8372, 0.5642], ["N", 0.0014, 0.3407, 0.5625], ["Ga", 0.1661, 0.667, 0.5219], ["Ga", 0.3333, 0.9997, 0.5233], ["Ga", 0.1653, 0.1663, 0.522], ["Ga", 0.333, 0.4987, 0.5221], ["Ga", 0.5005, 0.8345, 0.5228], ["Ga", 0.5, 0.3329, 0.5219], ["Ga", 0.6683, 0.6678, 0.5236], ["Ga", 0.8349, 0.001, 0.5233], ["Ga", 0.6655, 0.1677, 0.5228], ["Ga", 0.833, 0.4992, 0.5232], ["Ga", 0.0017, 0.8342, 0.5236], ["Ga", 0.0005, 0.3348, 0.5224], ["N", 0.0, 0.5, 0.5098], ["N", 0.1667, 0.8333, 0.5098], ["N", 0.0, 0.0, 0.5098], ["N", 0.1667, 0.3333, 0.5098], ["N", 0.3333, 0.6667, 0.5098], ["N", 0.3333, 0.1667, 0.5098], ["N", 0.5, 0.5, 0.5098], ["N", 0.6667, 0.8333, 0.5098], ["N", 0.5, 0.0, 0.5098], ["N", 0.6667, 0.3333, 0.5098], ["N", 0.8333, 0.6667, 0.5098], ["N", 0.8333, 0.1667, 0.5098], ["Ga", 0.0, 0.5, 0.4696], ["Ga", 0.1667, 0.8333, 0.4696], ["Ga", 0.0, 0.0, 0.4696], ["Ga", 0.1667, 0.3333, 0.4696], ["Ga", 0.3333, 0.6667, 0.4696], ["Ga", 0.3333, 0.1667, 0.4696], ["Ga", 0.5, 0.5, 0.4696], ["Ga", 0.6667, 0.8333, 0.4696], ["Ga", 0.5, 0.0, 0.4696], ["Ga", 0.6667, 0.3333, 0.4696], ["Ga", 0.8333, 0.6667, 0.4696], ["Ga", 0.8333, 0.1667, 0.4696], ["N", 0.1667, 0.6667, 0.4565], ["N", 0.3333, 1.0, 0.4565], ["N", 0.1667, 0.1667, 0.4565], ["N", 0.3333, 0.5, 0.4565], ["N", 0.5, 0.8333, 0.4565], ["N", 0.5, 0.3333, 0.4565], ["N", 0.6667, 0.6667, 0.4565], ["N", 0.8333, 1.0, 0.4565], ["N", 0.6667, 0.1667, 0.4565], ["N", 0.8333, 0.5, 0.4565], ["N", 0.0, 0.8333, 0.4565], ["N", 1.0, 0.3333, 0.4565], ["Ga", 0.1667, 0.6667, 0.4163], ["Ga", 0.3333, 1.0, 0.4163], ["Ga", 0.1667, 0.1667, 0.4163], ["Ga", 0.3333, 0.5, 0.4163], ["Ga", 0.5, 0.8333, 0.4163], ["Ga", 0.5, 0.3333, 0.4163], ["Ga", 0.6667, 0.6667, 0.4163], ["Ga", 0.8333, 1.0, 0.4163], ["Ga", 0.6667, 0.1667, 0.4163], ["Ga", 0.8333, 0.5, 0.4163], ["Ga", 0.0, 0.8333, 0.4163], ["Ga", 1.0, 0.3333, 0.4163], ["N", 0.0, 0.5, 0.4031], ["N", 0.1667, 0.8333, 0.4031], ["N", 0.0, 0.0, 0.4031], ["N", 0.1667, 0.3333, 0.4031], ["N", 0.3333, 0.6667, 0.4031], ["N", 0.3333, 0.1667, 0.4031], ["N", 0.5, 0.5, 0.4031], ["N", 0.6667, 0.8333, 0.4031], ["N", 0.5, 0.0, 0.4031], ["N", 0.6667, 0.3333, 0.4031], ["N", 0.8333, 0.6667, 0.4031], ["N", 0.8333, 0.1667, 0.4031], ["Ga", 0.0, 0.5, 0.3629], ["Ga", 0.1667, 0.8333, 0.3629], ["Ga", 0.0, 0.0, 0.3629], ["Ga", 0.1667, 0.3333, 0.3629], ["Ga", 0.3333, 0.6667, 0.3629], ["Ga", 0.3333, 0.1667, 0.3629], ["Ga", 0.5, 0.5, 0.3629], ["Ga", 0.6667, 0.8333, 0.3629], ["Ga", 0.5, 0.0, 0.3629], ["Ga", 0.6667, 0.3333, 0.3629], ["Ga", 0.8333, 0.6667, 0.3629], ["Ga", 0.8333, 0.1667, 0.3629], ["N", 0.1667, 0.6667, 0.3498], ["N", 0.3333, 1.0, 0.3498], ["N", 0.1667, 0.1667, 0.3498], ["N", 0.3333, 0.5, 0.3498], ["N", 0.5, 0.8333, 0.3498], ["N", 0.5, 0.3333, 0.3498], ["N", 0.6667, 0.6667, 0.3498], ["N", 0.8333, 1.0, 0.3498], ["N", 0.6667, 0.1667, 0.3498], ["N", 0.8333, 0.5, 0.3498], ["N", 0.0, 0.8333, 0.3498], ["N", 1.0, 0.3333, 0.3498], ["H", 0.3333, 1.0, 0.3288], ["H", 0.1667, 0.1667, 0.3288], ["H", 0.3333, 0.5, 0.3288], ["H", 0.5, 0.8333, 0.3288], ["H", 0.6667, 0.6667, 0.3288], ["H", 0.6667, 0.1667, 0.3288], ["H", 0.8333, 0.5, 0.3288], ["H", 0.0, 0.8333, 0.3288], ["H", 1.0, 0.3333, 0.3288], ["Ga", 0.003, 0.4982, 0.9992], ["Ga", 0.1654, 0.8292, 0.9987], ["Ga", 0.9978, 0.9949, 0.0013], ["Ga", 0.1665, 0.3293, 0.0023], ["Ga", 0.338, 0.6657, 0.0012], ["Ga", 0.3274, 0.1572, 0.0009], ["Ga", 0.4934, 0.4959, 0.9986], ["Ga", 0.6646, 0.8384, 0.9989], ["Ga", 0.5011, 0.9966, 0.003], ["Ga", 0.6684, 0.3331, 0.006], ["Ga", 0.836, 0.6685, 0.9985], ["Ga", 0.8398, 0.1664, 0.9992], ["N", 0.1687, 0.6654, 0.0123], ["N", 0.3316, 0.9949, 0.0133], ["N", 0.1654, 0.1621, 0.0144], ["N", 0.3331, 0.4957, 0.0143], ["N", 0.5014, 0.8319, 0.0152], ["N", 0.4979, 0.3297, 0.0123], ["N", 0.6641, 0.666, 0.0099], ["N", 0.8309, 0.9993, 0.014], ["N", 0.6721, 0.1679, 0.013], ["N", 0.8362, 0.4993, 0.0132], ["N", 0.0012, 0.8279, 0.0135], ["N", 0.0005, 0.3329, 0.0136], ["Ga", 0.1673, 0.667, 0.0529], ["Ga", 0.3321, 0.9986, 0.0535], ["Ga", 0.1659, 0.1658, 0.054], ["Ga", 0.3335, 0.4996, 0.0538], ["Ga", 0.5008, 0.8326, 0.0542], ["Ga", 0.4983, 0.3331, 0.0537], ["Ga", 0.6665, 0.6673, 0.0521], ["Ga", 0.8328, 0.9999, 0.0535], ["Ga", 0.6683, 0.1659, 0.054], ["Ga", 0.8357, 0.5017, 0.0538], ["Ga", 0.0006, 0.8327, 0.0533], ["Ga", 0.9997, 0.3333, 0.0535], ["N", 0.0, 0.5, 0.0665], ["N", 0.1667, 0.8333, 0.0665], ["N", 0.0, 0.0, 0.0665], ["N", 0.1667, 0.3333, 0.0665], ["N", 0.3333, 0.6667, 0.0665], ["N", 0.3333, 0.1667, 0.0665], ["N", 0.5, 0.5, 0.0665], ["N", 0.6667, 0.8333, 0.0665], ["N", 0.5, 0.0, 0.0665], ["N", 0.6667, 0.3333, 0.0665], ["N", 0.8333, 0.6667, 0.0665], ["N", 0.8333, 0.1667, 0.0665], ["Ga", 0.0, 0.5, 0.1067], ["Ga", 0.1667, 0.8333, 0.1067], ["Ga", 0.0, 0.0, 0.1067], ["Ga", 0.1667, 0.3333, 0.1067], ["Ga", 0.3333, 0.6667, 0.1067], ["Ga", 0.3333, 0.1667, 0.1067], ["Ga", 0.5, 0.5, 0.1067], ["Ga", 0.6667, 0.8333, 0.1067], ["Ga", 0.5, 0.0, 0.1067], ["Ga", 0.6667, 0.3333, 0.1067], ["Ga", 0.8333, 0.6667, 0.1067], ["Ga", 0.8333, 0.1667, 0.1067], ["N", 0.1667, 0.6667, 0.1198], ["N", 0.3333, 1.0, 0.1198], ["N", 0.1667, 0.1667, 0.1198], ["N", 0.3333, 0.5, 0.1198], ["N", 0.5, 0.8333, 0.1198], ["N", 0.5, 0.3333, 0.1198], ["N", 0.6667, 0.6667, 0.1198], ["N", 0.8333, 1.0, 0.1198], ["N", 0.6667, 0.1667, 0.1198], ["N", 0.8333, 0.5, 0.1198], ["N", 0.0, 0.8333, 0.1198], ["N", 1.0, 0.3333, 0.1198], ["Ga", 0.1667, 0.6667, 0.16], ["Ga", 0.3333, 1.0, 0.16], ["Ga", 0.1667, 0.1667, 0.16], ["Ga", 0.3333, 0.5, 0.16], ["Ga", 0.5, 0.8333, 0.16], ["Ga", 0.5, 0.3333, 0.16], ["Ga", 0.6667, 0.6667, 0.16], ["Ga", 0.8333, 1.0, 0.16], ["Ga", 0.6667, 0.1667, 0.16], ["Ga", 0.8333, 0.5, 0.16], ["Ga", 0.0, 0.8333, 0.16], ["Ga", 1.0, 0.3333, 0.16], ["N", 0.0, 0.5, 0.1732], ["N", 0.1667, 0.8333, 0.1732], ["N", 0.0, 0.0, 0.1732], ["N", 0.1667, 0.3333, 0.1732], ["N", 0.3333, 0.6667, 0.1732], ["N", 0.3333, 0.1667, 0.1732], ["N", 0.5, 0.5, 0.1732], ["N", 0.6667, 0.8333, 0.1732], ["N", 0.5, 0.0, 0.1732], ["N", 0.6667, 0.3333, 0.1732], ["N", 0.8333, 0.6667, 0.1732], ["N", 0.8333, 0.1667, 0.1732], ["Ga", 0.0, 0.5, 0.2134], ["Ga", 0.1667, 0.8333, 0.2134], ["Ga", 0.0, 0.0, 0.2134], ["Ga", 0.1667, 0.3333, 0.2134], ["Ga", 0.3333, 0.6667, 0.2134], ["Ga", 0.3333, 0.1667, 0.2134], ["Ga", 0.5, 0.5, 0.2134], ["Ga", 0.6667, 0.8333, 0.2134], ["Ga", 0.5, 0.0, 0.2134], ["Ga", 0.6667, 0.3333, 0.2134], ["Ga", 0.8333, 0.6667, 0.2134], ["Ga", 0.8333, 0.1667, 0.2134], ["N", 0.1667, 0.6667, 0.2265], ["N", 0.3333, 1.0, 0.2265], ["N", 0.1667, 0.1667, 0.2265], ["N", 0.3333, 0.5, 0.2265], ["N", 0.5, 0.8333, 0.2265], ["N", 0.5, 0.3333, 0.2265], ["N", 0.6667, 0.6667, 0.2265], ["N", 0.8333, 1.0, 0.2265], ["N", 0.6667, 0.1667, 0.2265], ["N", 0.8333, 0.5, 0.2265], ["N", 0.0, 0.8333, 0.2265], ["N", 1.0, 0.3333, 0.2265], ["H", 0.3333, 1.0, 0.2475], ["H", 0.1667, 0.1667, 0.2475], ["H", 0.3333, 0.5, 0.2475], ["H", 0.5, 0.8333, 0.2475], ["H", 0.6667, 0.6667, 0.2475], ["H", 0.6667, 0.1667, 0.2475], ["H", 0.8333, 0.5, 0.2475], ["H", 0.0, 0.8333, 0.2475], ["H", 1.0, 0.3333, 0.2475], ["O", 0.0259, 0.9667, 0.7499], ["Al", 0.1741, 0.5373, 0.8057], ["B", 0.0992, 0.3474, 0.8493], ["B", 0.7896, 0.0382, 0.7404], ["O", 0.0083, 0.2801, 0.8708], ["O", 0.014, 0.9628, 0.676], ["O", 0.063, 0.7407, 0.8549], ["B", 0.1187, 0.9707, 0.7311], ["Al", 0.0625, 0.5532, 0.6692], ["O", 0.6641, 0.8888, 0.6133], ["O", 0.3992, 0.9298, 0.6682], ["O", 0.4592, 0.1432, 0.7923], ["O", 0.4632, 0.4702, 0.6118], ["O", 0.4798, 0.6925, 0.7523], ["Al", 0.3169, 0.6453, 0.7349], ["B", 0.3673, 0.6369, 0.9408], ["Al", 0.3603, 0.3437, 0.674], ["O", 0.4557, 0.4371, 0.9604], ["O", 0.555, 0.929, 0.9236], ["Al", 0.1157, 0.655, 0.9401], ["B", 0.7479, 0.5485, 0.9448], ["O", 0.1638, 0.8765, 0.7311], ["B", 0.9605, 0.6198, 0.628], ["O", 0.0154, 0.3001, 0.7062], ["O", 0.5624, 0.0628, 0.7038], ["O", 0.5124, 0.1512, 0.8461], ["O", 0.9078, 0.3326, 0.911], ["O", 0.4407, 0.5851, 0.9262], ["B", 0.4346, 0.789, 0.8092], ["B", 0.459, 0.2585, 0.798], ["O", 0.5055, 0.9272, 0.8139], ["B", 0.528, 0.3945, 0.6256], ["B", 0.6486, 0.7976, 0.6366], ["Al", 0.9249, 0.954, 0.647], ["O", 0.8836, 0.1794, 0.961], ["B", 0.5221, 0.5446, 0.9397], ["Al", 0.3633, 0.9506, 0.6348], ["O", 0.5202, 0.7267, 0.6471], ["O", 0.524, 0.0328, 0.6148], ["O", 0.4373, 0.3897, 0.7049], ["O", 0.1666, 0.8218, 0.9595], ["O", 0.3208, 0.2564, 0.9143], ["O", 0.8153, 0.5173, 0.7816], ["O", 0.2297, 0.9884, 0.6355], ["Al", 0.5903, 0.7511, 0.7214], ["O", 0.655, 0.2772, 0.8823], ["O", 0.4833, 0.3498, 0.6505], ["B", 0.1599, 0.8346, 0.841], ["O", 0.3194, 0.4762, 0.6611], ["O", 0.6297, 0.3866, 0.6114], ["O", 0.2487, 0.4493, 0.79], ["B", 0.1168, 0.4339, 0.714], ["B", 0.2392, 0.1438, 0.8988], ["Al", 0.6551, 0.4107, 0.8591], ["Al", 0.9769, 0.2598, 0.6327], ["O", 0.5715, 0.4346, 0.7435], ["O", 0.0943, 0.137, 0.7847], ["B", 0.0095, 0.3122, 0.8974], ["O", 0.3701, 0.9887, 0.9202], ["O", 0.6401, 0.0182, 0.6626], ["Al", 0.4342, 0.0296, 0.8194], ["O", 0.1068, 0.3239, 0.9158], ["B", 0.5622, 0.1469, 0.871], ["O", 0.5145, 0.9947, 0.9664], ["Al", 0.2057, 0.2879, 0.8011], ["O", 0.0456, 0.0117, 0.6159], ["O", 0.2213, 0.4638, 0.731], ["O", 0.4121, 0.6731, 0.9676], ["O", 0.2933, 0.606, 0.6094], ["O", 0.1811, 0.2906, 0.8388], ["O", 0.8902, 0.0742, 0.7597], ["B", 0.6992, 0.1475, 0.7104], ["O", 0.6796, 0.9094, 0.9615], ["O", 0.2962, 0.7104, 0.8128], ["O", 0.9614, 0.9618, 0.9658], ["O", 0.1758, 0.0761, 0.7119], ["O", 0.0364, 0.4943, 0.9616], ["O", 0.8499, 0.628, 0.9632], ["Al", 0.3816, 0.6589, 0.6696], ["O", 0.6038, 0.6075, 0.7779], ["O", 0.9017, 0.6744, 0.6124], ["O", 0.7651, 0.7997, 0.6441], ["O", 0.2449, 0.1337, 0.8718], ["Al", 0.8602, 0.0127, 0.948], ["O", 0.9112, 0.0098, 0.9147], ["O", 0.9362, 0.8317, 0.8925], ["O", 0.825, 0.2169, 0.6112], ["B", 0.7255, 0.4454, 0.8016], ["O", 0.0507, 0.5683, 0.6142], ["B", 0.1933, 0.0686, 0.6219], ["O", 0.3548, 0.2673, 0.8119], ["Al", 0.2906, 0.2879, 0.9474], ["O", 0.2899, 0.1883, 0.6092], ["B", 0.0055, 0.0616, 0.7645], ["B", 0.5452, 0.4855, 0.719], ["Al", 0.6992, 0.0549, 0.6298], ["Al", 0.0262, 0.3386, 0.9458], ["O", 0.8017, 0.5299, 0.8798], ["Al", 0.2423, 0.9862, 0.9406], ["B", 0.4791, 0.9809, 0.91], ["O", 0.7559, 0.1403, 0.7344], ["B", 0.5896, 0.4873, 0.7683], ["B", 0.5759, 0.9401, 0.951], ["O", 0.5815, 0.3913, 0.7904], ["O", 0.1383, 0.334, 0.614], ["O", 0.7248, 0.915, 0.7268], ["O", 0.2644, 0.6506, 0.9298], ["O", 0.427, 0.7123, 0.7036], ["O", 0.731, 0.4266, 0.9352], ["O", 0.0303, 0.5244, 0.7888], ["Al", 0.7997, 0.4055, 0.9045], ["O", 0.6596, 0.5987, 0.9361], ["O", 0.2415, 0.731, 0.7491], ["B", 0.5317, 0.0037, 0.678], ["O", 0.4975, 0.4035, 0.8594], ["B", 0.1399, 0.7642, 0.7471], ["O", 0.1377, 0.0187, 0.9148], ["O", 0.2262, 0.6521, 0.6519], ["O", 0.8843, 0.0882, 0.6433], ["O", 0.1053, 0.4571, 0.8376], ["O", 0.1099, 0.5467, 0.7023], ["O", 0.2917, 0.1364, 0.9631], ["B", 0.9603, 0.5777, 0.777], ["B", 0.1298, 0.076, 0.6858], ["O", 0.7865, 0.2456, 0.6907], ["O", 0.2517, 0.9346, 0.8275], ["B", 0.2119, 0.6611, 0.6222], ["B", 0.9233, 0.2955, 0.6872], ["O", 0.1692, 0.3236, 0.9645], ["O", 0.9577, 0.6105, 0.6552], ["O", 0.2011, 0.1924, 0.6695], ["O", 0.514, 0.7287, 0.801], ["B", 0.5263, 0.6735, 0.7779], ["Al", 0.3336, 0.2794, 0.85], ["B", 0.9842, 0.948, 0.9068], ["O", 0.7375, 0.4254, 0.8277], ["Al", 0.3095, 0.4662, 0.6254], ["O", 0.0116, 0.6894, 0.7595], ["O", 0.0112, 0.6325, 0.9125], ["O", 0.9819, 0.365, 0.6612], ["Al", 0.9559, 0.6904, 0.8849], ["O", 0.5261, 0.0252, 0.884], ["O", 0.2569, 0.8003, 0.6116], ["O", 0.6245, 0.6221, 0.7125]]}, "structure_after_r2scan": {"lattice_angstrom": [[9.567, 5.524, 0.0], [-9.567, 5.524, 0.0], [0.0, 0.0, 48.684]], "sites_fractional": [["Ga", 0.0008, 0.5048, 0.575], ["Ga", 0.1729, 0.8286, 0.5768], ["Ga", 0.0074, 0.0003, 0.5785], ["Ga", 0.1614, 0.3304, 0.5758], ["Ga", 0.3314, 0.6636, 0.5729], ["Ga", 0.329, 0.1691, 0.5743], ["Ga", 0.4976, 0.4966, 0.5745], ["Ga", 0.6668, 0.8372, 0.5764], ["Ga", 0.5007, 0.0031, 0.5778], ["Ga", 0.6567, 0.3366, 0.5782], ["Ga", 0.8384, 0.6654, 0.5769], ["Ga", 0.8314, 0.1749, 0.575], ["N", 0.1662, 0.6659, 0.5609], ["N", 0.3331, 0.0003, 0.564], ["N", 0.1595, 0.1663, 0.562], ["N", 0.3307, 0.4957, 0.5619], ["N", 0.4991, 0.8348, 0.5631], ["N", 0.4947, 0.3318, 0.5611], ["N", 0.6695, 0.6688, 0.565], ["N", 0.8382, 0.0043, 0.5649], ["N", 0.662, 0.1709, 0.5634], ["N", 0.8295, 0.4955, 0.5633], ["N", 0.0059, 0.8344, 0.564], ["N", 0.0001, 0.3381, 0.5628], ["Ga", 0.1661, 0.6669, 0.5218], ["Ga", 0.3334, 0.9996, 0.5235], ["Ga", 0.165, 0.1663, 0.5226], ["Ga", 0.3326, 0.4985, 0.5223], ["Ga", 0.5002, 0.8344, 0.523], ["Ga", 0.4998, 0.3328, 0.5222], ["Ga", 0.6676, 0.6672, 0.5236], ["Ga", 0.8353, 0.001, 0.5238], ["Ga", 0.6652, 0.1677, 0.5234], ["Ga", 0.8321, 0.4986, 0.5233], ["Ga", 0.0014, 0.8341, 0.5237], ["Ga", 0.0005, 0.3344, 0.5228], ["N", 0.0, 0.5, 0.5098], ["N", 0.1667, 0.8333, 0.5098], ["N", 0.0, 0.0, 0.5098], ["N", 0.1667, 0.3333, 0.5098], ["N", 0.3333, 0.6667, 0.5098], ["N", 0.3333, 0.1667, 0.5098], ["N", 0.5, 0.5, 0.5098], ["N", 0.6667, 0.8333, 0.5098], ["N", 0.5, 0.0, 0.5098], ["N", 0.6667, 0.3333, 0.5098], ["N", 0.8333, 0.6667, 0.5098], ["N", 0.8333, 0.1667, 0.5098], ["Ga", 0.0, 0.5, 0.4696], ["Ga", 0.1667, 0.8333, 0.4696], ["Ga", 0.0, 0.0, 0.4696], ["Ga", 0.1667, 0.3333, 0.4696], ["Ga", 0.3333, 0.6667, 0.4696], ["Ga", 0.3333, 0.1667, 0.4696], ["Ga", 0.5, 0.5, 0.4696], ["Ga", 0.6667, 0.8333, 0.4696], ["Ga", 0.5, 0.0, 0.4696], ["Ga", 0.6667, 0.3333, 0.4696], ["Ga", 0.8333, 0.6667, 0.4696], ["Ga", 0.8333, 0.1667, 0.4696], ["N", 0.1667, 0.6667, 0.4565], ["N", 0.3333, 1.0, 0.4565], ["N", 0.1667, 0.1667, 0.4565], ["N", 0.3333, 0.5, 0.4565], ["N", 0.5, 0.8333, 0.4565], ["N", 0.5, 0.3333, 0.4565], ["N", 0.6667, 0.6667, 0.4565], ["N", 0.8333, 1.0, 0.4565], ["N", 0.6667, 0.1667, 0.4565], ["N", 0.8333, 0.5, 0.4565], ["N", 0.0, 0.8333, 0.4565], ["N", 1.0, 0.3333, 0.4565], ["Ga", 0.1667, 0.6667, 0.4163], ["Ga", 0.3333, 1.0, 0.4163], ["Ga", 0.1667, 0.1667, 0.4163], ["Ga", 0.3333, 0.5, 0.4163], ["Ga", 0.5, 0.8333, 0.4163], ["Ga", 0.5, 0.3333, 0.4163], ["Ga", 0.6667, 0.6667, 0.4163], ["Ga", 0.8333, 1.0, 0.4163], ["Ga", 0.6667, 0.1667, 0.4163], ["Ga", 0.8333, 0.5, 0.4163], ["Ga", 0.0, 0.8333, 0.4163], ["Ga", 1.0, 0.3333, 0.4163], ["N", 0.0, 0.5, 0.4031], ["N", 0.1667, 0.8333, 0.4031], ["N", 0.0, 0.0, 0.4031], ["N", 0.1667, 0.3333, 0.4031], ["N", 0.3333, 0.6667, 0.4031], ["N", 0.3333, 0.1667, 0.4031], ["N", 0.5, 0.5, 0.4031], ["N", 0.6667, 0.8333, 0.4031], ["N", 0.5, 0.0, 0.4031], ["N", 0.6667, 0.3333, 0.4031], ["N", 0.8333, 0.6667, 0.4031], ["N", 0.8333, 0.1667, 0.4031], ["Ga", 0.0, 0.5, 0.3629], ["Ga", 0.1667, 0.8333, 0.3629], ["Ga", 0.0, 0.0, 0.3629], ["Ga", 0.1667, 0.3333, 0.3629], ["Ga", 0.3333, 0.6667, 0.3629], ["Ga", 0.3333, 0.1667, 0.3629], ["Ga", 0.5, 0.5, 0.3629], ["Ga", 0.6667, 0.8333, 0.3629], ["Ga", 0.5, 0.0, 0.3629], ["Ga", 0.6667, 0.3333, 0.3629], ["Ga", 0.8333, 0.6667, 0.3629], ["Ga", 0.8333, 0.1667, 0.3629], ["N", 0.1667, 0.6667, 0.3498], ["N", 0.3333, 1.0, 0.3498], ["N", 0.1667, 0.1667, 0.3498], ["N", 0.3333, 0.5, 0.3498], ["N", 0.5, 0.8333, 0.3498], ["N", 0.5, 0.3333, 0.3498], ["N", 0.6667, 0.6667, 0.3498], ["N", 0.8333, 1.0, 0.3498], ["N", 0.6667, 0.1667, 0.3498], ["N", 0.8333, 0.5, 0.3498], ["N", 0.0, 0.8333, 0.3498], ["N", 1.0, 0.3333, 0.3498], ["H", 0.3333, 1.0, 0.3288], ["H", 0.1667, 0.1667, 0.3288], ["H", 0.3333, 0.5, 0.3288], ["H", 0.5, 0.8333, 0.3288], ["H", 0.6667, 0.6667, 0.3288], ["H", 0.6667, 0.1667, 0.3288], ["H", 0.8333, 0.5, 0.3288], ["H", 0.0, 0.8333, 0.3288], ["H", 1.0, 0.3333, 0.3288], ["Ga", 0.0043, 0.5005, 0.9995], ["Ga", 0.1661, 0.8316, 0.998], ["Ga", 0.0001, 0.9985, 0.0011], ["Ga", 0.1676, 0.3324, 0.002], ["Ga", 0.3388, 0.6679, 0.0008], ["Ga", 0.3288, 0.1596, 0.0006], ["Ga", 0.4958, 0.4982, 0.999], ["Ga", 0.6665, 0.8397, 0.9986], ["Ga", 0.5036, 0.999, 0.0021], ["Ga", 0.67, 0.3354, 0.0051], ["Ga", 0.8385, 0.6728, 0.9992], ["Ga", 0.8406, 0.1674, 0.9988], ["N", 0.17, 0.6684, 0.0124], ["N", 0.3337, 0.9968, 0.0128], ["N", 0.1676, 0.1656, 0.0145], ["N", 0.3348, 0.499, 0.0142], ["N", 0.5033, 0.834, 0.0149], ["N", 0.4995, 0.3314, 0.0124], ["N", 0.6654, 0.6679, 0.0106], ["N", 0.8321, 0.0007, 0.014], ["N", 0.674, 0.1707, 0.013], ["N", 0.8372, 0.5019, 0.013], ["N", 0.0042, 0.8323, 0.0137], ["N", 0.001, 0.3343, 0.0137], ["Ga", 0.1675, 0.6677, 0.0527], ["Ga", 0.3323, 0.9986, 0.053], ["Ga", 0.1661, 0.1662, 0.0538], ["Ga", 0.3335, 0.5001, 0.0536], ["Ga", 0.501, 0.8329, 0.0539], ["Ga", 0.4986, 0.3331, 0.0535], ["Ga", 0.6664, 0.6676, 0.0521], ["Ga", 0.8328, 1.0, 0.0532], ["Ga", 0.6685, 0.1663, 0.0536], ["Ga", 0.8355, 0.5017, 0.0535], ["Ga", 0.0011, 0.8334, 0.0532], ["Ga", 0.9997, 0.3332, 0.0533], ["N", 0.0, 0.5, 0.0665], ["N", 0.1667, 0.8333, 0.0665], ["N", 0.0, 0.0, 0.0665], ["N", 0.1667, 0.3333, 0.0665], ["N", 0.3333, 0.6667, 0.0665], ["N", 0.3333, 0.1667, 0.0665], ["N", 0.5, 0.5, 0.0665], ["N", 0.6667, 0.8333, 0.0665], ["N", 0.5, 0.0, 0.0665], ["N", 0.6667, 0.3333, 0.0665], ["N", 0.8333, 0.6667, 0.0665], ["N", 0.8333, 0.1667, 0.0665], ["Ga", 0.0, 0.5, 0.1067], ["Ga", 0.1667, 0.8333, 0.1067], ["Ga", 0.0, 0.0, 0.1067], ["Ga", 0.1667, 0.3333, 0.1067], ["Ga", 0.3333, 0.6667, 0.1067], ["Ga", 0.3333, 0.1667, 0.1067], ["Ga", 0.5, 0.5, 0.1067], ["Ga", 0.6667, 0.8333, 0.1067], ["Ga", 0.5, 0.0, 0.1067], ["Ga", 0.6667, 0.3333, 0.1067], ["Ga", 0.8333, 0.6667, 0.1067], ["Ga", 0.8333, 0.1667, 0.1067], ["N", 0.1667, 0.6667, 0.1198], ["N", 0.3333, 1.0, 0.1198], ["N", 0.1667, 0.1667, 0.1198], ["N", 0.3333, 0.5, 0.1198], ["N", 0.5, 0.8333, 0.1198], ["N", 0.5, 0.3333, 0.1198], ["N", 0.6667, 0.6667, 0.1198], ["N", 0.8333, 1.0, 0.1198], ["N", 0.6667, 0.1667, 0.1198], ["N", 0.8333, 0.5, 0.1198], ["N", 0.0, 0.8333, 0.1198], ["N", 1.0, 0.3333, 0.1198], ["Ga", 0.1667, 0.6667, 0.16], ["Ga", 0.3333, 1.0, 0.16], ["Ga", 0.1667, 0.1667, 0.16], ["Ga", 0.3333, 0.5, 0.16], ["Ga", 0.5, 0.8333, 0.16], ["Ga", 0.5, 0.3333, 0.16], ["Ga", 0.6667, 0.6667, 0.16], ["Ga", 0.8333, 1.0, 0.16], ["Ga", 0.6667, 0.1667, 0.16], ["Ga", 0.8333, 0.5, 0.16], ["Ga", 0.0, 0.8333, 0.16], ["Ga", 1.0, 0.3333, 0.16], ["N", 0.0, 0.5, 0.1732], ["N", 0.1667, 0.8333, 0.1732], ["N", 0.0, 0.0, 0.1732], ["N", 0.1667, 0.3333, 0.1732], ["N", 0.3333, 0.6667, 0.1732], ["N", 0.3333, 0.1667, 0.1732], ["N", 0.5, 0.5, 0.1732], ["N", 0.6667, 0.8333, 0.1732], ["N", 0.5, 0.0, 0.1732], ["N", 0.6667, 0.3333, 0.1732], ["N", 0.8333, 0.6667, 0.1732], ["N", 0.8333, 0.1667, 0.1732], ["Ga", 0.0, 0.5, 0.2134], ["Ga", 0.1667, 0.8333, 0.2134], ["Ga", 0.0, 0.0, 0.2134], ["Ga", 0.1667, 0.3333, 0.2134], ["Ga", 0.3333, 0.6667, 0.2134], ["Ga", 0.3333, 0.1667, 0.2134], ["Ga", 0.5, 0.5, 0.2134], ["Ga", 0.6667, 0.8333, 0.2134], ["Ga", 0.5, 0.0, 0.2134], ["Ga", 0.6667, 0.3333, 0.2134], ["Ga", 0.8333, 0.6667, 0.2134], ["Ga", 0.8333, 0.1667, 0.2134], ["N", 0.1667, 0.6667, 0.2265], ["N", 0.3333, 1.0, 0.2265], ["N", 0.1667, 0.1667, 0.2265], ["N", 0.3333, 0.5, 0.2265], ["N", 0.5, 0.8333, 0.2265], ["N", 0.5, 0.3333, 0.2265], ["N", 0.6667, 0.6667, 0.2265], ["N", 0.8333, 1.0, 0.2265], ["N", 0.6667, 0.1667, 0.2265], ["N", 0.8333, 0.5, 0.2265], ["N", 0.0, 0.8333, 0.2265], ["N", 1.0, 0.3333, 0.2265], ["H", 0.3333, 1.0, 0.2475], ["H", 0.1667, 0.1667, 0.2475], ["H", 0.3333, 0.5, 0.2475], ["H", 0.5, 0.8333, 0.2475], ["H", 0.6667, 0.6667, 0.2475], ["H", 0.6667, 0.1667, 0.2475], ["H", 0.8333, 0.5, 0.2475], ["H", 0.0, 0.8333, 0.2475], ["H", 1.0, 0.3333, 0.2475], ["O", 0.0765, 0.0409, 0.7603], ["Al", 0.1493, 0.5657, 0.8077], ["B", 0.0827, 0.3676, 0.8489], ["B", 0.7704, 0.0214, 0.7435], ["O", 0.0015, 0.3064, 0.8716], ["O", 0.0107, 0.9546, 0.6759], ["O", 0.0903, 0.71, 0.8562], ["B", 0.1137, 0.0165, 0.7352], ["Al", 0.0436, 0.537, 0.6689], ["O", 0.6566, 0.8728, 0.6133], ["O", 0.403, 0.8763, 0.6665], ["O", 0.4541, 0.1632, 0.8028], ["O", 0.4536, 0.4668, 0.6118], ["O", 0.4329, 0.6902, 0.7561], ["Al", 0.283, 0.6522, 0.7351], ["B", 0.3609, 0.6385, 0.9399], ["Al", 0.343, 0.343, 0.675], ["O", 0.4582, 0.4453, 0.9613], ["O", 0.5353, 0.9023, 0.9246], ["Al", 0.1117, 0.6565, 0.9401], ["B", 0.7531, 0.5698, 0.9457], ["O", 0.1523, 0.9182, 0.7313], ["B", 0.9429, 0.6071, 0.6275], ["O", 0.9964, 0.2966, 0.7086], ["O", 0.5489, 0.0338, 0.7025], ["O", 0.5069, 0.1696, 0.8568], ["O", 0.9198, 0.3532, 0.9144], ["O", 0.4356, 0.5854, 0.9265], ["B", 0.4155, 0.8156, 0.8176], ["B", 0.4511, 0.2788, 0.8033], ["O", 0.4937, 0.9469, 0.8251], ["B", 0.5164, 0.391, 0.6265], ["B", 0.6391, 0.781, 0.6371], ["Al", 0.9219, 0.9355, 0.6465], ["O", 0.8856, 0.1788, 0.9611], ["B", 0.5222, 0.5537, 0.9405], ["Al", 0.3606, 0.9334, 0.636], ["O", 0.509, 0.7085, 0.6471], ["O", 0.5209, 0.0191, 0.6158], ["O", 0.4085, 0.3638, 0.7067], ["O", 0.1677, 0.8263, 0.959], ["O", 0.338, 0.2743, 0.9152], ["O", 0.8036, 0.5496, 0.782], ["O", 0.2473, 0.9948, 0.6412], ["Al", 0.5552, 0.7343, 0.7278], ["O", 0.6844, 0.3158, 0.8849], ["O", 0.4698, 0.3531, 0.6515], ["B", 0.1972, 0.7995, 0.8407], ["O", 0.3073, 0.4803, 0.6631], ["O", 0.617, 0.3787, 0.6124], ["O", 0.2655, 0.5156, 0.7931], ["B", 0.0923, 0.4321, 0.7166], ["B", 0.2451, 0.1685, 0.8992], ["Al", 0.6644, 0.4352, 0.8607], ["Al", 0.9776, 0.2488, 0.6339], ["O", 0.4703, 0.4125, 0.7522], ["O", 0.0715, 0.2108, 0.7888], ["B", 0.0078, 0.3197, 0.8988], ["O", 0.3675, 0.9849, 0.92], ["O", 0.6471, 0.9994, 0.6627], ["Al", 0.4225, 0.052, 0.8305], ["O", 0.0971, 0.3064, 0.916], ["B", 0.5855, 0.1812, 0.8785], ["O", 0.5322, 0.0048, 0.966], ["Al", 0.2121, 0.3449, 0.804], ["O", 0.0526, 0.9904, 0.6167], ["O", 0.1867, 0.4681, 0.7361], ["O", 0.4068, 0.6834, 0.9666], ["O", 0.2822, 0.6033, 0.6091], ["O", 0.1975, 0.3508, 0.8419], ["O", 0.8728, 0.0633, 0.7624], ["B", 0.6839, 0.1275, 0.7106], ["O", 0.6838, 0.9048, 0.9611], ["O", 0.2676, 0.7349, 0.8247], ["O", 0.9741, 0.9745, 0.9654], ["O", 0.1274, 0.103, 0.7136], ["O", 0.0369, 0.4983, 0.9623], ["O", 0.8585, 0.6532, 0.9634], ["Al", 0.3731, 0.6753, 0.6703], ["O", 0.5312, 0.5932, 0.7867], ["O", 0.8869, 0.6666, 0.6124], ["O", 0.7569, 0.7858, 0.6447], ["O", 0.2358, 0.1682, 0.8723], ["Al", 0.8651, 0.0131, 0.947], ["O", 0.9079, 0.9994, 0.9138], ["O", 0.9736, 0.8528, 0.8893], ["O", 0.8234, 0.2086, 0.6121], ["B", 0.7202, 0.4712, 0.8026], ["O", 0.038, 0.5627, 0.6131], ["B", 0.2014, 0.0588, 0.6245], ["O", 0.3452, 0.299, 0.8135], ["Al", 0.2941, 0.2948, 0.9477], ["O", 0.2922, 0.1744, 0.6101], ["B", 0.0082, 0.1078, 0.7701], ["B", 0.4857, 0.4608, 0.7251], ["Al", 0.7014, 0.0413, 0.6297], ["Al", 0.0242, 0.3411, 0.9455], ["O", 0.8097, 0.5605, 0.8801], ["Al", 0.2441, 0.9937, 0.9398], ["B", 0.4854, 0.9858, 0.9125], ["O", 0.7377, 0.1231, 0.735], ["B", 0.528, 0.4827, 0.7751], ["B", 0.5767, 0.932, 0.9509], ["O", 0.5713, 0.4058, 0.793], ["O", 0.1393, 0.3328, 0.615], ["O", 0.7, 0.8934, 0.7319], ["O", 0.253, 0.6424, 0.9287], ["O", 0.4058, 0.7045, 0.7057], ["O", 0.7371, 0.4479, 0.9366], ["O", 0.0364, 0.5947, 0.7894], ["Al", 0.8275, 0.4485, 0.9064], ["O", 0.6609, 0.617, 0.9381], ["O", 0.2148, 0.7531, 0.7445], ["B", 0.5342, 0.972, 0.6777], ["O", 0.5056, 0.4275, 0.8601], ["B", 0.1197, 0.7954, 0.7444], ["O", 0.1476, 0.0418, 0.9153], ["O", 0.2044, 0.6394, 0.651], ["O", 0.8857, 0.0718, 0.6405], ["O", 0.0509, 0.4393, 0.8317], ["O", 0.0904, 0.5414, 0.7022], ["O", 0.2957, 0.1421, 0.9631], ["B", 0.9474, 0.6214, 0.7763], ["B", 0.108, 0.0807, 0.6861], ["O", 0.7683, 0.2286, 0.6911], ["O", 0.249, 0.9355, 0.8377], ["B", 0.1948, 0.6526, 0.6218], ["B", 0.9067, 0.2839, 0.6886], ["O", 0.1726, 0.3321, 0.9645], ["O", 0.9354, 0.5893, 0.6544], ["O", 0.1822, 0.1921, 0.6682], ["O", 0.4703, 0.7494, 0.8039], ["B", 0.4468, 0.6552, 0.7836], ["Al", 0.3357, 0.317, 0.8522], ["B", 0.9977, 0.9584, 0.9051], ["O", 0.7379, 0.4474, 0.8281], ["Al", 0.3092, 0.4751, 0.6275], ["O", 0.9877, 0.7197, 0.7559], ["O", 0.0008, 0.628, 0.9129], ["O", 0.9677, 0.348, 0.6621], ["Al", 0.9785, 0.7038, 0.8817], ["O", 0.5756, 0.0722, 0.8935], ["O", 0.2423, 0.7956, 0.612], ["O", 0.5783, 0.5969, 0.72]]}, "definitions": "The barrier for holes is the channel's valence edge less the insulator's, and that for electrons is the insulator's conduction edge less the channel's. By our own rule, the glass's valence edge passes over one filled level for every 20 anions, which in oxides usually puts it 0.2 to 0.7 eV under the highest, and with nitrogen can put it further. Its conduction edge passes over up to as many empty levels that are spread over fewer than ten atoms.", "run_times": ["r²SCAN and HSE06 on the channel's crystal (4 atoms): 11 s on 16 vCPUs (Intel Xeon).", "melt, quench and vibrations of the glass with PET-MAD, 6 runs (125 atoms): 2,730 to 4,845 s each on 4 vCPUs (AMD EPYC).", "r²SCAN relaxation of the glass in the DFT code, 6 runs (125 atoms): 120 to 436 s each on 16 vCPUs (AMD EPYC, Intel Xeon).", "levels of the glass in the DFT code, once with HSE06 and twice with dielectric-dependent PBE0, 6 runs (125 atoms): 251 to 324 s each on 16 vCPUs (AMD EPYC, Intel Xeon).", "melt and quench of the insulator on the channel with PET-MAD, 10 runs (312 atoms): 1,306 to 6,150 s each on 16 vCPUs (AMD EPYC, Intel Xeon).", "r²SCAN relaxation of the stack in the DFT code, 10 runs (402 atoms): 336 to 803 s each on 16 vCPUs (AMD EPYC, Intel Xeon)."]}